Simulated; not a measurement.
{"formula": "Na2CdPb", "space_group": "F-43m", "property": "orbital make-up of the electronic states", "method": {"name": "r²SCAN, with Löwdin's projections of the states", "program": "our DFT code", "known_error": "In our tests on 61 crystals, our DFT code and VASP agreed within 0.05 eV on a centre and 1 point on a share nine times in ten, but another choice of orbitals often changes a share by 10 to 60% of itself, and typically moves a centre by 0.1 eV, or by 0.3 for an early metal's d and 0.7 for a metal's p."}, "notes": ["Our DFT code projects the states on free atoms' orbitals, made orthogonal by Löwdin's method, and our own script averages over energy, so counts and shares are approximate.", "A shell's centre is the mean energy of the middle 80% of its filled states, over all its element's atoms, and its marks are the means around their 10% and 90% points. Its count includes its share of the bonds, so a formally empty shell has one too.", "In our tests against measurement (in arXiv:1505.05245 and arXiv:2007.11150), r²SCAN put the d states of Zn and Cd 1.6 to 3.2 eV too high.", "Energies are from the Fermi level, and states are counted down to −17 eV. A shell may have gaps between its marks, so its centre is a mean and needn't be a level. Weight in a distant band can pull a mark far out, and the centre too.", "Densities of states are of both spins, and are converged to about 5%, except beside narrow peaks and in dips. Those at the Fermi level are averaged over about 0.1 eV, so beside a steep edge they take in its tail.", "The rest of the states lies in shells that aren't named, such as most elements' outer s, or in no orbital, as between the atoms. Most metals' empty p shells aren't projected on, so their neighbours' counts and shares take in part of that weight.", "These states are calculated without spin–orbit coupling, which would split Pb 6p.", "The remaining notes are on the crystal's structure and ground state.", "A real form can lie above another if it is made at high pressure or temperature. DFT can also misrank two forms, as r²SCAN puts rutile above anatase, and hcp Co above bcc."], "caution": "The crystal's structure or ground state is in some doubt; see the notes after the results.", "values": {"filled_shells": {"Cd 4d": {"electrons_per_atom": 10.0, "centre_eV": -9.4, "lower_mark_eV": -9.7, "upper_mark_eV": -9.2}, "Pb 6s": {"electrons_per_atom": 1.8, "centre_eV": -8.88, "lower_mark_eV": -9.8, "upper_mark_eV": -5.4}, "Pb 6p": {"electrons_per_atom": 3.9, "centre_eV": -2.14, "lower_mark_eV": -4.5, "upper_mark_eV": -0.7}}, "states_at_the_fermi_level_per_eV_per_atom": 0.099, "mean_states_per_eV_per_atom_in_ranges_from_the_fermi_level": {"−1.5 to 0 eV": 0.28, "−0.3 to 0 eV": 0.099, "0 to 0.3 eV": 0.11, "0 to 1.5 eV": 0.36}, "shares_at_the_fermi_level_percent": {"Pb 6p": 63, "Pb 6s": 5, "Cd 4d": 1, "the rest": 32}, "states_at_the_fermi_level_per_eV_per_atom_of_its_element": {"Cd 4d": 0.003, "Pb 6s": 0.019, "Pb 6p": 0.25}}, "structure": {"cell": {"a": 7.37}, "sites": [["Na", "4a", 0, 0, 0], ["Na", "4c", 0.25, 0.25, 0.25], ["Cd", "4b", 0.5, 0.5, 0.5], ["Pb", "4d", 0.75, 0.75, 0.75]], "relaxed_in": "r²SCAN", "starting_structure": "a measured one from the Crystallography Open Database"}, "ground_state": {"method": "r²SCAN", "program": "our DFT code", "energy_above_hull_meV_per_atom": 7, "magnetic_order": "none"}, "notes_on_the_results": {"notes": ["Within 1.5 eV of the Fermi level the density of states, per eV and atom and averaged over about 0.1 eV, is highest (0.64) at +0.90 eV. It stays above half of that from +0.53 to +1.48 eV. Within 1.5 eV of the Fermi level it is lowest (0.087) at −0.05 eV.", "The remaining notes are on the crystal's structure and ground state.", "The crystal lies 7 meV per atom above another structure of this formula, one built by analogy with a form of Na₂CdSn, in space group P6_3/mmc."]}, "run_times": {"this_property": ["Our DFT code, r²SCAN single point with density of states (4 atoms, 8×8×8 k-mesh, 16×16×16 k-mesh for the density of states): 14 s on 4 vCPUs (AMD EPYC)."]}}